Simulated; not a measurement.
{"formula": "Li2HfO3", "space_group": "C2/c", "property": "point defect", "of": {"defect": "Li vacancy", "site": ["Li", "4e", 0, 0.9249, 0.25]}, "method": {"name": "r²SCAN supercell at one k-point, searched from several starting structures in PBEsol, corrected for its size, and set against HSE06's band edges", "program": "VASP 6.6.1, with our DFT code for the band edges and the permittivity, and pydefect 0.10.1 for the correction", "known_error": "This sort of defect wasn't checked systematically, but donors' levels deeper than 0.1 eV were 0.4 eV from measured ones on average, and anion vacancies' 0.6 eV, and localised holes were up to 0.8 eV too deep; formation energies were 0.5 eV off for Schottky and Frenkel pairs, nearly all in halides, and a like calculation of neutral oxygen vacancies was 0.8 eV off."}, "notes": ["The remaining notes are on the crystal's structure and ground state.", "The gap in r²SCAN is typically 20 to 30% too narrow, by our tests."], "caution": "Some of these results are doubtful; see the notes after them.", "values": {"host_band_gap_eV": 6.02, "stable_charges": [3, 0, -1], "further_charges_may_be_stable": true, "transition_levels": [{"charges": "+3/0", "above_valence_band_eV": null, "below_conduction_band_eV": null}, {"charges": "0/-1", "above_valence_band_eV": 1.14, "below_conduction_band_eV": 4.87, "kind": "hole localised at the defect"}], "formation_energy_with_fermi_level_at_valence_band_top_eV": {"+3": 0.65, "+2": 1.13, "+1": 2.22, "0": 1.98, "-1": 3.13}, "formation_energy_with_fermi_level_in_mid_gap_eV": 0.12, "growth_for_these_energies": {"favours_the_defect": "most", "chemical_potentials_from_elements_at_0_K_eV": {"Li": -2.77}, "in_equilibrium_with": ["O₂ gas at 1000 K and 1 bar", "solid HfO₂ from the Materials Project"]}, "opposite_growth": {"chemical_potentials_from_elements_at_0_K_eV": {"Li": -0.15}, "in_equilibrium_with": ["elemental Hf", "solid Li₆Hf₂O₇ from the Materials Project"], "adds_to_formation_energy_eV": 2.62}, "unpaired_electrons": {"+3": 0, "0": 1, "-1": 0}, "capture_of_a_carrier": {"charge_before": 0, "captures": "electron", "zero_phonon_line_eV": 4.87, "relaxation_energy_eV": 1.54, "mean_phonon_energy_meV": 55, "huang_rhys_factor": 28.1, "classical_barrier_to_nonradiative_capture_eV": 1.8, "emission_peak_if_radiative_eV": 3.33, "emission_width_at_300_K_eV": 0.77}}, "structure": {"cell": {"a": 5.363, "b": 8.967, "c": 5.359, "beta": 112.29}, "sites": [["Li", "4e", 0, 0.2407, 0.25], ["Li", "4e", 0, 0.9249, 0.25], ["Hf", "4e", 0, 0.5913, 0.25], ["O", "4c", 0.25, 0.25, 0], ["O", "8f", 0.2298, 0.4243, 0.5135]], "relaxed_in": "r²SCAN", "starting_structure": "a calculated one from the Materials Cloud three-dimensional crystals database, as copied in the data set Massive Atomic Diversity"}, "ground_state": {"method": "r²SCAN", "program": "our DFT code", "energy_above_hull_meV_per_atom": 0, "magnetic_order": "none"}, "notes_on_the_results": {"notes": ["Charges from +3 to −1 were calculated, in a supercell of 96 atoms whose images lie 10.7 Å apart. There, at one mean-value k-point, away from Γ, VASP relaxed 18 defect structures with PBEsol, and then, with r²SCAN, the best at each charge that the defect held. A relaxation stops, often at its first step in the second functional, once it is predicted to gain under 4 meV more in the first or 8 meV in the second, and that gain is counted. One that runs out of steps may have up to 50 meV left. The size correction (after Kumagai and Oba) uses a static permittivity of 19 to 47 by axis. Of two sites it is on the one that is lowest at a charge of −1, by 0.06 eV in PBEsol. Its other charges were started only there, and on another site its levels may differ.", "Aligned by the mean electrostatic potential, HSE06's valence-band top lies 0.75 eV below r²SCAN's, and its conduction-band bottom 0.30 eV above r²SCAN's, whose gap is 4.97 eV with the supercell's settings. These values leave out spin–orbit coupling, which narrows the ground state's gap by 0.02 eV. Unless it is said below, a deep level stays put while those edges move, so its depth changes by that edge's shift.", "The level (+3/0) isn't settled, since if the localised hole comes out too deep, it comes out too near the valence band. The crossing (+3/−1) doesn't depend on that, and lies 0.62 eV above the valence-band top. At the level (0/−1) the hole is localised on a single O (one with 2 Hf and 3 Li neighbours). Its energy is taken from the orbital that it empties, in the distorted cell with that orbital filled, since r²SCAN would spread it out, and moves with the valence-band top from r²SCAN to HSE06.", "At a charge of −1, its 6 nearest O (at first 2.03 to 2.38 Å away) move about 0.1 Å outwards. At a charge of +3, one O atom nearby moves 1.8 Å, into the empty site, and then has 2 O at 1.48 Å. At a charge of 0 the defect has the localised hole. 79% of its orbital is on one O. The O's 2 bonds to Hf, of 2.06 Å, lengthen by between 0.18 and 0.21 Å, and its 3 bonds to Li, of 2.07 to 2.24 Å, lengthen by between 0.01 and 0.27 Å.", "At a charge of +1 it or the atoms near it can rearrange, but the best such structure that was found misses being stable by 0.68 eV where it comes nearest: one O atom nearby moves 1.0 Å towards the site, and then has 1 O at 1.53 Å.", "At a charge of 0 the defect can capture an electron from the conduction-band bottom, which frees 4.87 eV. The atoms then move, by 3.0 amu^½ Å in mass-weighted distance, and give 1.54 eV to phonons, so the emission peaks at 3.33 eV. Of that relaxation, 0.44 eV is the correction for the cell's size, mostly for the ions' polarisation beyond it. The motion and its forces are only those within the cell. By the forces that set off that motion, the phonons' mean energy is 55 meV, and so the Huang–Rhys factor is 28. That makes the band 0.68 eV wide at half its height in the cold, and 0.77 eV at 300 K. The two states' parabolas cross 1.8 eV up, which is the classical barrier to capture without light. Any error in HSE06's gap passes into these energies. Stiff modes rule the phonons' mean energy, so the Huang–Rhys factor is a lower bound. The electron is taken from its band's edge, though by this method it first traps itself in this crystal, by 0.32 eV, which would lower the zero-phonon line by as much. In our tests in GaN, this method's emission peaks were 0.15 to 0.9 eV too low.", "With the Fermi level at the valence-band top, Hf on Li's site and a distant vacancy of Hf together cost 3.2 eV less, so there this vacancy may turn into such a pair. By this method a hole also traps itself in the perfect crystal, by 0.77 eV, so no more than the rest of its depth binds it to the defect.", "These numbers aren't settled, and are only for information. Counted from the valence-band top, the runs put the level (+3/0) at 0.44 eV.", "O₂ is taken as no richer than at 1000 K and 1 bar, and all else is at 0 K. With the Fermi level less than 2.89 eV below the conduction-band bottom its energy is below zero, so it would form until it had pushed the Fermi level back.", "Only the nearest neighbours are listed, so longer bonds may be left out. HSE06 often makes so wide a gap too narrow, by a few tenths of an eV or, in the widest, by over 2 eV, so levels may lie further from one edge or both than is given, and one just inside the true gap may be missed. The edges' error also passes into the formation energies of charged states, and of those with a shallow or localised carrier."]}, "run_times": {"this_property": ["Our DFT code, r²SCAN single point (12 atoms, 84 k-points): 6 s on 4 vCPUs (Intel Xeon 6975P-C).", "Our DFT code, HSE06 single point with band energies (12 atoms, 60 k-points, bands at 3 k-points): 42 s on 16 vCPUs (Intel Xeon).", "Our DFT code, r²SCAN single point with band energies (12 atoms, 180 k-points, bands at 4 k-points): 26 s on 4 vCPUs (Intel Xeon 6975P-C).", "Our DFT code, r²SCAN DFPT Γ-point phonons, permittivity and Born charges with their ground state (12 atoms, 84 k-points, further k-points of its own for the field's response): 33 s on 4 vCPUs (AMD EPYC 9R45).", "pydefect, finite-size charge corrections, 27 runs: 1 to 5 s each on 4 vCPUs, summing to 89 s.", "Its runs, timed or not, include those on the perfect crystal, and any on an element, but not those behind its hull of competing phases."]}}